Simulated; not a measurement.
{"formula": "Pb3As2Te2S4", "space_group": "R-3m", "property": "band gap", "method": {"name": "HSE06, without phonons or spin–orbit coupling, but for the values that name the coupling", "program": "dft", "known_error": "In our tests on 56 compounds of Tl, Pb or Bi, HSE06 without spin–orbit coupling missed the measured gap by 0.5 eV on average, and was usually too wide."}, "notes": ["The change that spin–orbit coupling makes to the gap is from HSE06 made self-consistent with it.", "In our tests on 16 gaps under 4 eV, HSE06 with the coupling was 0.2 eV narrower than measured on average, and it can be 1 eV narrower in an ionic crystal.", "Coordinates of k are in the reciprocal axes of the conventional cell.", "The remaining notes are on the crystal's structure and ground state.", "The ground state's two gaps alone don't show whether spin–orbit coupling has inverted the bands."], "caution": "Some of these results are doubtful; see the notes after them.", "structure": {"cell": {"a": 4.052, "c": 60.168}, "sites": [["Pb", "3a", 0, 0, 0], ["Pb", "6c", 0, 0, 0.2739], ["As", "6c", 0, 0, 0.4474], ["Te", "6c", 0, 0, 0.1935], ["S", "6c", 0, 0, 0.0884], ["S", "6c", 0, 0, 0.3629]], "relaxed_in": "r²SCAN+rVV10", "starting_structure": "a calculated one, made by putting other elements into a structure from the Materials Project or the Crystallography Open Database and relaxing it with the learned potential PET-OMat"}, "values": {"band_gap_eV": 0.61, "gap_type": "direct", "valence_top_at": "zone-boundary point k = (0, 0, 1.5)", "conduction_bottom_at": "zone-boundary point k = (0, 0, 1.5)", "least_direct_gap_eV": 0.61, "band_gap_with_spin_orbit_eV": 0.42, "least_direct_gap_with_spin_orbit_eV": 0.42}, "ground_state": {"method": "r²SCAN+rVV10", "program": "dft", "energy_above_hull_meV_per_atom": 37, "band_gap_eV": 0.43, "band_gap_with_spin_orbit_eV": 0.27, "magnetic_order": "none"}, "notes_on_the_results": {"notes": ["In so narrow a gap the coupling may have inverted the bands, which this calculation doesn't check."]}, "run_times": {"this_property": ["HSE06 single point with band energies (11 atoms, 64 k-points, bands at 3 k-points): 39 s on 16 vCPUs (Intel Xeon).", "HSE06 single point with band energies (11 atoms, 49 k-points, bands at 4 k-points): 25 s on 16 vCPUs (AMD EPYC).", "HSE06+SOC single point with band energies, 2 runs (11 atoms, 49 k-points): 80 s (bands at 1 k-point) and 2.1 min (bands at 3 k-points) on 32 vCPUs (AMD EPYC).", "Together these used 2.1 vCPU-hours."]}}